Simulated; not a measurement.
{"fragment": "IrCl3", "formula": "IrCl3", "covered_by": "CO*, 8 in the cell, or 7.8 a nm²", "face": "Ir(111)", "about": "Part of a network of reactions for the thermal atomic layer deposition of Ir on itself. The slab was cut from the crystal at rev-vdW-DF2's lattice (a = 3.859 Å), and is 11.1 Å thick, with its lowest 67% of atoms held. In rev-vdW-DF2's tests of this slab with Cl, CO and an adatom, a finer k-mesh than the energies' moved an energy of adsorption by up to 0.02 eV (1.0%), a wider cell (where the site was the same) by 0.05 eV (2.3%), and more held layers by 0.06 eV (2.9%), where the percentages are of those energies' mean size.", "method": "Plane-wave PAW DFT in our DFT code. rev-vdW-DF2 made the structures and vibrations, from starts that learned potentials proposed, and r²SCAN+rVV10, optB88-vdW and RPBE are single points on those structures. optB88-vdW is close kin to rev-vdW-DF2, so their agreement shows little. RPBE has no dispersion, so it binds large fragments too weakly, to the slab and to each other. A star marks what is adsorbed. Energies are electronic, with no zero-point energy unless they say so. PET-MAD ran with D3 dispersion. The slab is Ir96, with its lowest 64 atoms held, in a cell of 1.03 nm² by 27.5 Å, with a dipole correction. Its k-mesh is 2×2 shifted for structures and 3×3 shifted for energies, which are extrapolated from a Gaussian smearing of 0.2 eV. Each energy had a search for lower electronic states. rev-vdW-DF2's also tested for a magnet, and the other methods have spin only where it found one. In a bond or a structure the slab's atoms are marked (s) and the layer's (l), and z is from the slab's highest atom under the layer alone. Atoms count as bonded within 1.22 times the sum of their covalent radii plus 0.1 Å, and hollows of different stacking aren't told apart. Wavenumbers are with the slab held still, so by the reduced mass the stretch of a bond to one of its atoms is too low, by up to about half where that atom is much the lighter. The layer is held still too, so the stretch of a heavy atom's bond to one of its light atoms can be several times too low. The layer's copies are spectators, and whatever the equation names is added to them. Every structure has that same count, which stay whole on the slab but are arranged anew, and its energy is taken against the layer alone, as its own search arranged it, which needn't be the lowest way. What is added can squeeze the spectators into the rest of a small cell, which can cost more than on a wide face at this coverage. Only a metal atom that is added, bare or in a complex, may bond to spectators, and not if one of its ligands is their like. Any other bond to one counts as another species, and so as another step. Whether such a layer would form, or last at a process's temperature, isn't tested here.", "the_layer_alone_in_rev-vdW-DF2": {"copies_by_their_bonds": {"C to 1 Ir": 8}}, "known_errors": ["Against 9 binding energies of H, O and small molecules on Ru, Rh and Ir, derived from measurements, the mean absolute error was 0.33 eV (29% of the mean size) in rev-vdW-DF2, 0.49 (43%) in r²SCAN+rVV10, 0.33 (29%) in optB88-vdW and 0.29 (25%) in RPBE. In rev-vdW-DF2, all of them were too strong. RPBE's error is mostly that of NH₃ and two alkanes, which it binds too weakly or not at all. In rev-vdW-DF2, 7 differences between them of over 0.2 eV (0.61 on average) were 25% off, and 100% had the right sign. So rev-vdW-DF2 missed our pass mark (0.2 eV and 25%, with differences under 50% off and 85% right in sign). Trends between faces are barely tested. No measured case had a halogen, a precursor or a large ligand, or was on Mo or a compound.", "In all 26 whole reactions that were checked against tabulated enthalpies (of metal halides, carbonyls and RuO₄), all four methods put the way from the gaseous precursor to the film too far uphill, by a mean 1.6 to 1.9 eV a molecule (47% to 57% of the mean size). Their spread doesn't show this error, and how it's shared among the steps is unknown.", "That check is of clean faces. Among spectators only two values were checked, water's binding among O on Ru and CO's barrier to burning among O on Rh (with 0.44 of a layer, against the measured 0.5), and the mean absolute error was 0.18 eV (20% of the mean size) in rev-vdW-DF2, 0.33 (37%) in r²SCAN+rVV10, 0.18 (21%) in optB88-vdW and 0.27 (30%) in RPBE. These are too few for a pass.", "A lower arrangement may exist. A fragment that is no step's reactant has seldom had such a start.", "Of 161 random states and tops on covered faces, a search twice as long from another seed found one lower by over 0.1 eV for 29 (18%), by 1.12 eV at most, and only a higher one for 25. It found one for 1 of the 2 that had none.", "In 14 random cases with no spin in the narrower cells, VASP's r²SCAN+rVV10 gave the saddles' heights over their two ends within 0.008 eV of this program's on average (1.0% of their mean size), and 0.04 eV at worst."], "search": "The learned potential PET-MAD relaxed 56 starts, and then 32 changes to the lowest. The starts brought the free molecule down onto the layer or into a hole in it, or took its poses from the clean face, so a lower form may lie behind a barrier. Some were set aside, as it broke up (3 starts). Another learned potential relaxed the lowest again. DFT relaxed 4 of the proposed structures.", "reaction": "IrCl3(g) → IrCl3*", "its_energy_eV": {"covered": {"rev-vdW-DF2": -3.39, "r²SCAN+rVV10": -3.8, "optB88-vdW": -3.29, "RPBE": -0.78, "range": "3.02 eV, 107% of their mean size (0.51 eV without RPBE)", "signs": "agree"}, "clean": {"rev-vdW-DF2": -4.65, "r²SCAN+rVV10": -4.99, "optB88-vdW": -4.57, "RPBE": -3.06}}, "rise_from_the_clean_face_eV": {"rev-vdW-DF2": 1.26, "r²SCAN+rVV10": 1.19, "optB88-vdW": 1.28, "RPBE": 2.28, "range": "1.09 eV, 73% of their mean size (0.09 eV without RPBE)", "signs": "agree"}, "entrance": "PET-MAD pressed the molecule through the layer onto the slab and lifted it off in several ways, and DFT relaxed only the highest point of the lowest one or two, with the height of its centre held and springs that keep its bonds from stretching far, which can raise it. A point whose layer then moved by over 0.8 Å is passed over, so the easiest way in may be lower. It lay 5.1 Å from the slab, and at -0.49 eV against the free molecule in rev-vdW-DF2. So no clear barrier over the gas was seen, but the potential may hide one further in. The layer moved by up to 0.8 Å in that relaxation, so a point further in may lie higher.", "in_rev-vdW-DF2": {"bonded": "Ir to 3 Ir; Cl to 1 Ir (×2)", "bonded_on_the_clean_face": "Ir to 2 Ir; Cl to 1 Ir (×2)", "bonds_to_the_slab_Å": {"Ir1–Ir(s)": [2.53, 2.73, 2.74], "Cl2–Ir(s)": [2.48], "Cl3–Ir(s)": [2.47]}, "own_bonds_Å": {"Ir1–Cl2": 2.35, "Ir1–Cl3": 2.35, "Ir1–Cl4": 2.27}, "bader_charge_e": -0.43, "bader_charges_e": {"Ir1": 0.49, "Cl2": -0.3, "Cl3": -0.29, "Cl4": -0.34}, "work_function_eV": {"the_layer_alone": 6.23, "with_it": 6.39}, "wavenumbers_cm-1": "48 64 89 99 110 123 145 217 226 274 280 353", "to_the_nearest_spectators_Å": ["Cl3–C(l) 3.21", "Cl2–C(l) 3.28", "Cl3–C(l) 3.34"], "structure_Å": "Ir1 0.00 0.00 1.90; Cl2 -0.69 2.23 2.12; Cl3 1.64 -1.66 2.13; Cl4 -0.06 -0.04 4.17; Ir(s) -0.25 -1.68 -0.25; Ir(s) -1.57 0.60 -0.25; Ir(s) 1.14 0.63 -0.27; Ir(s) -0.28 2.96 -0.21; Ir(s) 2.44 -1.72 -0.20; C(l) 3.47 -4.29 1.80; C(l) 2.55 2.65 1.80; C(l) 4.96 -1.54 1.81"}, "doubts": ["Some of these results are doubtful; see the notes after them."], "notes_on_the_results": {"doubts": ["On PET-MAD 82 of 112 starts of IrCl3* on the clean face broke up, so it may split as it lands. Its state is only the lowest that stayed whole."]}, "run_times": ["a search for a fragment's layers with the learned potential PET-MAD (136 atoms): 3,047 s on 16 vCPUs (AMD EPYC).", "anneals by molecular dynamics, and relaxations with a learned potential, and not DFT (112 atoms): 83 s on one shared H100.", "relaxations with a learned potential, and not DFT, 2 runs (112 to 116 atoms): 1 to 2 s each on one shared H100.", "rev-vdW-DF2 relaxation of a slab in our DFT code, 9 runs (112 to 116 atoms): 79 to 802 s each on 16 vCPUs (AMD EPYC, Intel Xeon).", "rev-vdW-DF2 single point on a slab in our DFT code, with a search for lower electronic states, 6 runs (112 to 116 atoms): 47 to 1,195 s each on 16 vCPUs (AMD EPYC, Intel Xeon).", "a search for a fragment's poses with the learned potential PET-MAD (100 atoms): 907 s on 16 vCPUs (AMD EPYC).", "a search for a fragment's poses among spectators with the learned potential PET-MAD (116 atoms): 819 s on 16 vCPUs (Intel Xeon).", "r²SCAN+rVV10 single point on a slab in our DFT code, with a search for lower electronic states, 3 runs (112 to 116 atoms): 298 to 386 s each on 16 vCPUs (AMD EPYC, Intel Xeon).", "optB88-vdW single point on a slab in our DFT code, with a search for lower electronic states, 3 runs (112 to 116 atoms): 72 to 434 s each on 16 vCPUs (AMD EPYC, Intel Xeon).", "RPBE single point on a slab in our DFT code, with a search for lower electronic states, 3 runs (112 to 116 atoms): 49 to 96 s each on 16 vCPUs (AMD EPYC, Intel Xeon).", "rev-vdW-DF2 force constants of an adsorbate by finite differences in our DFT code (116 atoms): 1,400 s on 16 vCPUs (Intel Xeon).", "rev-vdW-DF2 relaxation with a molecule's height held in our DFT code, with the learned potential PET-MAD choosing the steps, 2 runs (116 atoms): 586 to 603 s each on 16 vCPUs (AMD EPYC, Intel Xeon).", "r²SCAN+rVV10 single point on a slab in our DFT code, with a search for lower electronic states (116 atoms): 774 s on 32 vCPUs (AMD EPYC).", "optB88-vdW single point on a slab in our DFT code, with a search for lower electronic states (116 atoms): 364 s on 32 vCPUs (Intel Xeon).", "RPBE single point on a slab in our DFT code, with a search for lower electronic states (116 atoms): 342 s on 32 vCPUs (AMD EPYC)."]}